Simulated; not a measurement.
{"formula": "Ca3Fe2Zr2SiO12", "space_group": "I4_1/acd", "property": "band gap", "method": {"name": "HSE06, without phonons or spin–orbit coupling", "program": "dft", "known_error": "In our tests on 44 magnetic insulators of 3d metals, HSE06 missed the measured gap, mostly an edge of absorption, by 0.7 eV on average, and was usually too wide."}, "notes": ["Excitations within a partly filled d shell can absorb light far below this gap.", "Coordinates of k are in the reciprocal axes of the conventional cell.", "The remaining notes are on the crystal's structure and ground state.", "r²SCAN+U can choose the wrong magnetic order, or give one to a crystal that really has none."], "values": {"band_gap_eV": 4.35, "gap_type": "direct", "valence_top_at": "Γ", "conduction_bottom_at": "Γ", "least_direct_gap_eV": 4.35, "sizes_of_the_largest_moments_within_atomic_spheres_μB": {"Fe": 3.82, "O": 0.14}}, "structure": {"origin_choice": 2, "cell": {"a": 12.705, "c": 12.468}, "sites": [["Ca", "8b", 0, 0.25, 0.125], ["Ca", "16e", 0.1243, 0, 0.25], ["Fe", "16e", 0.3742, 0, 0.25], ["Zr", "16c", 0, 0, 0], ["Si", "8a", 0, 0.25, 0.375], ["O", "32g", 0.028, 0.0587, 0.6529], ["O", "32g", 0.0433, 0.1572, 0.9553], ["O", "32g", 0.1519, 0.0259, 0.4474]], "relaxed_in": "r²SCAN+U (U = 2.5 eV on Fe)", "starting_structure": "a calculated one from the Materials Project"}, "ground_state": {"method": "r²SCAN+U", "program": "dft", "energy_above_hull_meV_per_atom": 0, "band_gap_eV": 3.26, "magnetic_order": "antiferromagnetic"}, "notes_on_the_results": {"notes": ["The valence bands are as high at the zone-boundary point k = (0.5, 0, 0.5), to within 0.01 eV."]}, "run_times": {"this_property": ["HSE06 single point with band energies (80 atoms, 4 k-points, bands at 2 k-points, spin-polarised): 2.0 min on 32 vCPUs (AMD EPYC)."]}}